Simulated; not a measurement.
{"formula": "K2Mg2AsP", "space_group": "P4mm", "property": "point defect", "of": {"defect": "K vacancy", "site": ["K", "1a", 0, 0, 0]}, "method": {"name": "HSE06 supercell at one k-point, with the atoms held where r²SCAN+rVV10 left them after a search in PBEsol, and corrected for its size", "program": "VASP 6.6.1, with our DFT code for the band gap and the permittivities, and pydefect 0.10.1 for the correction"}, "notes": ["A shallow level's depth isn't the hybrid's own, since the model takes its mass and permittivity from the study in r²SCAN.", "The remaining notes are on the crystal's structure and ground state.", "The gap in r²SCAN+rVV10 is typically 20 to 30% too narrow, by our tests."], "caution": "Some of these results are doubtful; see the notes after them.", "structure": {"cell": {"a": 4.481, "c": 7.607}, "sites": [["K", "1a", 0, 0, 0], ["K", "1b", 0.5, 0.5, 0.2791], ["Mg", "2c", 0.5, 0, 0.645], ["As", "1a", 0, 0, 0.4495], ["P", "1b", 0.5, 0.5, 0.8278]], "relaxed_in": "r²SCAN+rVV10", "starting_structure": "a calculated one from the Open Quantum Materials Database"}, "values": {"host_band_gap_eV": 2.27, "stable_charges": [0, -1], "transition_levels": [{"charges": "0/-1", "above_valence_band_eV": 0.15, "below_conduction_band_eV": 2.12, "kind": "shallow acceptor"}]}, "ground_state": {"method": "r²SCAN+rVV10", "program": "our DFT code", "energy_above_hull_meV_per_atom": 2, "magnetic_order": "none"}, "notes_on_the_results": {"notes": ["Charges from +1 to −1 were calculated, in a supercell of 48 atoms whose images lie 11.8 Å apart. There, at one mean-value k-point, away from Γ, VASP relaxed six defect structures with PBEsol, and then, with r²SCAN+rVV10, the best at each charge that the defect held. A relaxation stops, often at its first step in the second functional, once it is predicted to gain under 4 meV more in the first or 8 meV in the second, and that gain is counted. One that runs out of steps may have up to 50 meV left. The size correction (after Kumagai and Oba) uses a static permittivity of 8.2 to 11.2 by axis. Of two sites it is on the one that is lowest at a charge of −1, by 0.09 eV in PBEsol. Its other charges were started only there, and on another site its levels may differ.", "VASP then ran HSE06 on two of the defect's structures and on the perfect cell, with the atoms held. Those are the states that were stable in r²SCAN or might become so, and the hybrid hasn't tested any other charge. The valence-band top is the perfect cell's highest level, moved by r²SCAN's step from its k-point to the true top, and the gap of 2.3 eV is HSE06's by our DFT code.", "As the Fermi level rises through the gap, the defect's charge goes from 0 to −1. (0/−1) is shallow: no deeper state of its hole was found, and a hydrogen-like model with a calculated band mass of 1.2 free-electron masses binds it by roughly 0.15 eV. No positive state was found to be stable in the gap.", "Counting from the valence-band top, the study from r²SCAN+rVV10's energies, in the same gap, has (0/−1) shallow, about 0.15 eV from the valence-band top by a hydrogen-like model.", "At a charge of −1, its nearest As (at first 3.42 Å away) moves about 0.1 Å outwards, its 4 nearest P (at first 3.43 Å away) move about 0.05 Å outwards, its 4 nearest Mg (at first 3.51 Å away) move about 0.1 Å inwards, and its 4 nearest K (at first 3.81 Å away) move about 0.2 Å inwards.", "In HSE06 some of the charge is in a band at a charge of 0, so that state is left out.", "These further numbers aren't settled. A state at a charge of 0 isn't counted, since some of the charge is in a band. If it is counted, then by HSE06's own states, at 0 and −1, (0/−1) lies 0.06 eV above the valence-band top. The energy of so spread a hole depends on the cell. At its one k-point, the perfect crystal's highest filled level lies 0.22 eV below the valence-band top, and the hole gains up to 0.11 eV by exchange with itself."], "on_the_method": {"known_error": "This sort of defect wasn't checked systematically, but donors' levels deeper than 0.1 eV were 0.3 eV from measured ones on average, and anion vacancies' 0.5 eV."}}, "run_times": {"this_property": ["Our DFT code, r²SCAN single point, 2 runs (6 atoms): 7 s (75 k-points) and 12 s (294 k-points) on 4 vCPUs (Intel Xeon).", "Our DFT code, r²SCAN single point with band energies, 3 runs (6 atoms): from 5 s (128 k-points, bands at 4 k-points) to 18 s (75 k-points, bands at 64 k-points) on 4 vCPUs, summing to 29 s.", "Our DFT code, HSE06 single point with band energies (6 atoms, 75 k-points, bands at 2 k-points): 14 s on 16 vCPUs (AMD EPYC).", "Our DFT code, r²SCAN DFPT Γ-point phonons, permittivity and Born charges with their ground state (6 atoms, 100 k-points, further k-points of its own for the field's response): 39 s on 4 vCPUs (AMD EPYC).", "pydefect, finite-size charge corrections, 9 runs: 2 to 3 s each on 4 vCPUs (AMD EPYC), summing to 22 s.", "Its runs, timed or not, include those on the perfect crystal, and the semilocal search for the defect's structures."]}}